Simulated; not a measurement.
{"film": "amorphous In–Si–Zn oxide (In:Si:Zn = 3:1:2)", "defect": "one H in an oxygen vacancy", "series": "Single H atoms in oxygen vacancies in amorphous In–Si–Zn oxide (In:Si:Zn = 3:1:2), from site to site", "method": "Plane-wave PAW DFT in our DFT code, at the one k-point (¼, ¼, ¼) and at the film's own fixed lattice. r²SCAN found the structures, with the middle of a smooth cutoff at 330 eV in the searches and then at 540 eV. HSE06, DD-PBE0 and HISS are single points at those structures, at 510 eV. DD-PBE0 has 1/ε∞ = 0.282 of exact exchange, by the film's calculated ε∞, and HISS is a double range-separated hybrid. An even number of electrons was relaxed without spin, and then tested for a lower magnetic state in r²SCAN, but in the hybrids only at saddles with a narrow gap. \"HSE06, relaxed\" is no single point, but has each structure converged again in HSE06. At each charge DFT relaxed starting structures about the site, and for a full shell that stayed there a learned potential proposed more. The lowest form at the site was taken, which needn't be the lowest in the cell. Where hops were searched, it then settled, step by step, into any lower minimum that it reaches with its electrons kept, either over less than 0.2 eV or, if that minimum is no hop away, by a way no higher than its lowest hop. Values are for the settled form unless they say otherwise. Only forms with the H on metal were searched, and a hydroxyl beside trapped electrons may lie lower, as one did by 1.1 eV in r²SCAN in a cell of amorphous SnO₂. Further electrons count as the defect's if a metal within 4.2 Å of the H has a good share of them, so their trap may be a new bond beside it. Some starts at −1 moved metals, an O or the H by 1 to 3 Å to make room for one, and how fast such a form arises is unknown. The learned potential followed up only the first round of those starts, and only where that gave a new or lower form. A formation energy has the Fermi level at the conduction edge, counts O from ½O₂ and H from ½H₂ at rest, and has Kumagai and Oba's correction for a charge's images. A level (q/q′) is the Fermi level at which those charges tie. Levels are counted from the same method's conduction edge in the perfect cell, with its atoms at rest, so a negative one is in the gap and a positive one in the band. That edge is at Γ, from a 2×2×2 mesh. Electrons that spread over more than a quarter of the atoms are the band's, and give no value. Atoms' shares and charges, lengths and harmonic wavenumbers are r²SCAN's. A free energy adds the ideal gas and three modes for each atom that comes or goes, and no other change in the film's vibrations or edges. To see whether the glass itself had relaxed, each full shell's form was undone, with any missing O put back in the best of up to 25 holes. A form one hop away wasn't, and may include such a gain. It's the end of one of the lowest few hops, and others may end lower. A metal counts as bonded to O and to H within 2.65 and 2.45 Å for In, 2.15 and 1.95 Å for Si and 2.5 and 2.25 Å for Zn. A bond to O is broken or made if it passes that by 0.15 Å on both sides. Coordinates are in Å from the O, the vacant site, the H or the middle of two H.", "film's_making": "The film is modelled by 6 cubic and periodic cells of 145 atoms, with no surface and no hydrogen of their own. They're fully oxidised (In at +3, Si at +4, Zn at +2), so no cation dopes them, and they have no carriers. A learned potential cooled each from a melt, at 30 K/ps from 1,900 to 700 K, at no pressure. Its cations began mixed at random, and cells so small can't show whether they would separate. r²SCAN relaxed the cells to zero pressure, though a cube keeps a shear stress, mostly of 1 to 2 GPa, and aged them: it put a vacancy (neutral, and +2) or a proton at each O, or a hydride beside each metal atom, relaxed, undid that and relaxed again, and kept forms that were over 0.04 eV lower with no O–O or metal–metal bond. A wider search can still find lower ones. A sputtered or ALD film isn't made so, and its structure may differ.", "known_errors": "A random sample of defects was repeated, across some tens of amorphous oxides of In or Sn with various other cations. At the same structures, 34 r²SCAN levels differed in VASP by 0.03 eV, and 70 formation energies by 0.05 (root mean squares; 2 and 4% of the gap). From each method's conduction edge, 136 levels lay on average 0.53 eV higher in r²SCAN than in the RPA with G₀W₀'s edge, and 0.38 higher in HSE06 (20 and 14% of G₀W₀'s gap). DD-PBE0's and HISS's differed from the RPA's by 2 and 4% of it (root mean squares), though their gaps are 19 and 23% wider. None of those was a one-electron level, or that of a hydroxyl's own search. The following tests are of the same methods in amorphous In–Ga–Zn oxides, and not in this film. At 34 sites r²SCAN's search was repeated with twice the effort and another seed. Of their 60 forms, 49 kept their energy within 0.05 eV. Seven came out lower, by up to 0.4 eV (about 30% of r²SCAN's gap), and four higher, by up to 0.75. Forms in five compositions were relaxed again in cells eight times as large, in r²SCAN at the lower cutoff and with no new search. Some bare vacancies then gave their electrons to the band, and fell by 0.4 to 1.5 eV (30% of r²SCAN's gap or more), so the small cell can hold forms that a film wouldn't. They were all three neutral ones whose filled level lay within 0.3 eV of the conduction edge, three of 13 from there to 0.7, and seven of nine at +1 within 0.6, but none of 13 deeper forms. With electrons kept at the defect, 39 levels moved by 0.05 eV (root mean square; 4% of that gap), and 81 formation energies by 0.06, but 20 others, in which more than five atoms move over 0.5 Å, by 0.18 (15%). Those tests were made before starts that rearrange the film were added at −1. With about twice the starts, that form's energy then stayed within 0.05 eV at 11 of 16 sites, fell at two, by up to 0.7 eV (about half of r²SCAN's gap), and rose at three, by up to 0.5. In cells eight times as large, 20 forms with two electrons trapped beside one H were relaxed again too. Five of the nine whose filled level lay over r²SCAN's conduction edge or within 0.3 eV of it gave them to the band, but none of 11 deeper ones. With their electrons kept, their levels moved by 0.05 eV (root mean square; 3% of r²SCAN's gap).", "lab_check": "Nothing that this method gives for defects in this film has been checked against measurements. Against six measured amorphous oxides with Sn or Mg, HSE06's gaps were on average 31% too narrow, and HISS's and DD-PBE0's 12 and 15% off (root mean squares). What follows is of the same method in oxides of In, Ga and Zn alone. We found no measured thermodynamic level or formation energy of this defect in an amorphous film, so those and their trends with composition are unchecked. In crystalline ZnO, r²SCAN makes H on an O site a shallow donor, as is observed. Five of hydrogen's harmonic wavenumbers in crystalline ZnO and In₂O₃ were 5.3% from measured ones in r²SCAN (root mean square, with the stretches' anharmonicity taken out), which just misses our bar of 5%. This defect's two were 8% low and 5% high. HSE06's gap of amorphous InGaZnO₄ is 21% under measured ones, and DD-PBE0's and HISS's are 8 to 9% over.", "cell": {"atoms": "In30 Si10 Zn20 O85", "side_Å": 12.33, "film's_density_g/cm³": 5.81}, "site": "cell 2, site 104 (In3Zn), an O that was chosen at random, apart from its cell's others", "that_O_in_the_perfect_film": {"its_metals_(and_how_many_O_each_has)": "Zn at 2.00 Å (4 O), In at 2.04 Å (4 O), In at 2.21 Å (6 O), In at 2.22 Å (6 O)", "Bader_charge_e": -1.28, "electron's_potential_energy_over_the_mean_at_O_eV": -0.11, "atoms_within_3.5_Å_xyz": "O 0.00 0.00 0.00; Zn 1.74 -0.67 -0.71; In -0.16 1.55 1.32; In -1.10 -0.17 -1.91; In -0.65 -2.04 0.59; O -0.18 -1.18 2.44; O -0.93 1.90 -1.81; O 1.28 -2.49 -0.18; O 0.95 -0.88 -2.53; O -1.12 -2.29 -1.52; O -2.03 2.29 1.24; O -2.91 -1.82 0.48; O 3.48 -0.10 -0.06; O -3.26 0.59 -1.10"}, "cell's_gap_eV": {"r²SCAN": 1.46, "HSE06": 2.58, "DD-PBE0": 3.61, "HISS": 3.53, "HSE06, relaxed": 2.64}, "calculated_static_permittivity_in_the_correction": 13.3, "charges": [{"charge": "+1", "starting_structures": "28", "hydrogen_is": "H on metal", "hydrogen": [{"nearest_O_Å": 2.547, "its_metals": "In at 1.79 Å (3 O), In at 2.07 Å (5 O)", "Bader_charge_e": -0.41}], "from_the_chosen_site_Å": 0.17, "film's_change": {"furthest_move": "Zn by 1.26 Å", "move_over_0.5_Å": "3 Zn, 1 O and 1 In", "bonds_broken": "2 In–O and 3 Zn–O", "bonds_made": "2 In–O and 3 Zn–O"}, "atoms_within_3.5_Å_xyz": "H 0.00 0.00 0.00; In -0.06 1.48 1.00; In -0.71 -1.91 0.38; O 0.03 -1.26 2.21; O -0.80 1.60 -1.83; In -0.69 -0.38 -2.53; O 1.30 -0.95 -2.46; O 1.15 -2.80 -0.19; O -1.09 -2.34 -1.70; O -1.94 2.22 1.09; Zn 2.46 -1.67 -1.10; O 0.51 1.12 3.08; O -2.96 -1.72 0.29; O 1.34 2.96 1.14; Si 0.79 -0.44 3.38", "H's_wavenumbers_cm⁻¹": [1502, 906, 473], "formation_energy_eV": {"r²SCAN": 2.62, "HSE06": 2.7, "DD-PBE0": 3.15, "HISS": 3.22, "HSE06, relaxed": 2.75}, "of_which_the_images'_correction_in_r²SCAN_eV": 0.07, "a_lower_form_one_hop_away": {"hop": "from H on metal to a hydroxyl", "barrier_in_r²SCAN_eV": 0.87, "formation_energy_eV": {"r²SCAN": 2.21, "HSE06": 2.28, "DD-PBE0": 2.77, "HISS": 3.04, "HSE06, relaxed": 2.34}}, "to_add_for_a_free_energy_eV": {"for its O, against 0.2 bar of O₂": {"100 °C": -0.39}, "for its H, against 0.05 bar of H₂": {"100 °C": 0.29}, "note": "Those two gases can't be in equilibrium together. In H₂, water sets a far lower potential for O, which wasn't calculated."}}, {"charge": "0", "starting_structures": "10, of which 7 gave electrons to the conduction band", "hydrogen_is": "H on metal", "hydrogen": [{"nearest_O_Å": 2.576, "its_metals": "In at 1.99 Å (5 O), In at 2.00 Å (5 O), In at 2.08 Å (3 O)", "Bader_charge_e": -0.48}], "trapped_electrons": {"of_the_highest_filled_level": "In with 3 O has 22% (and gains 0.45 e), Zn with 3 O has 16% (and gains 0.20 e)", "closest_of_those_metals": "In–Zn at 3.07 Å, against 3.56 in the perfect film"}, "from_the_chosen_site_Å": 0.71, "film's_change": {"furthest_move": "In by 0.33 Å"}, "trapped_electrons'_Kohn–Sham_level_eV": {"r²SCAN": -0.13, "HSE06": -0.66, "DD-PBE0": -1.57, "HISS": -1.2, "HSE06, relaxed": -0.68}, "formation_energy_eV": {"r²SCAN": 4.27, "HSE06": 4.15, "DD-PBE0": 4.21, "HISS": 4.53, "HSE06, relaxed": 4.16}}, {"charge": "−1", "starting_structures": "74, of which 38 gave electrons to the conduction band, 4 went to another place or bonding and 5 trapped their charge elsewhere in the film", "hydrogen_is": "H on metal", "hydrogen": [{"nearest_O_Å": 2.591, "its_metals": "In at 1.87 Å (5 O), In at 1.89 Å (5 O), In at 2.41 Å (3 O)", "Bader_charge_e": -0.48}], "trapped_electrons": {"of_the_highest_filled_level": "In with 3 O has 22% (and gains 0.72 e), Zn with 3 O has 19% (and gains 0.42 e)", "closest_of_those_metals": "In–Zn at 2.64 Å, against 3.56 in the perfect film"}, "from_the_chosen_site_Å": 1.14, "film's_change": {"furthest_move": "Zn by 0.51 Å", "move_over_0.5_Å": "1 Zn"}, "atoms_within_3.5_Å_xyz": "H 0.00 0.00 0.00; In 0.33 -1.74 0.60; In -0.14 0.00 -1.88; In 1.28 1.73 1.09; O -1.97 -1.62 0.44; O -2.25 0.86 -1.10; O -0.04 -2.15 -1.56; Zn 2.68 0.02 -0.35; O 0.20 2.06 -1.75; O 0.94 -0.86 2.43; O -0.73 2.41 1.26; O 2.35 -1.92 -0.04; O 2.01 -0.45 -2.26; In -1.46 2.88 -0.69; In -3.49 -0.13 0.18", "H's_wavenumbers_cm⁻¹": [1433, 1205, 708], "trapped_electrons'_Kohn–Sham_level_eV": {"r²SCAN": -0.22, "HSE06": -0.82, "DD-PBE0": -1.72, "HISS": -1.34, "HSE06, relaxed": -0.88}, "formation_energy_eV": {"r²SCAN": 4.43, "HSE06": 4.05, "DD-PBE0": 3.68, "HISS": 4.09, "HSE06, relaxed": 4.02}, "of_which_the_images'_correction_in_r²SCAN_eV": 0.13, "to_add_for_a_free_energy_eV": {"for its O, against 0.2 bar of O₂": {"100 °C": -0.39}, "for its H, against 0.05 bar of H₂": {"100 °C": 0.32}, "note": "Those two gases can't be in equilibrium together. In H₂, water sets a far lower potential for O, which wasn't calculated."}}], "level_(+1/−1)_from_the_conduction_edge_eV": {"r²SCAN": 0.91, "HSE06": 0.68, "DD-PBE0": 0.27, "HISS": 0.43, "HSE06, relaxed": 0.64}, "that_level_with_the_lower_forms_one_hop_away_eV": {"r²SCAN": 1.11, "HSE06": 0.89, "DD-PBE0": 0.46, "HISS": 0.52, "HSE06, relaxed": 0.84}, "stable_charge_at_the_conduction_edge,_before_any_hop": {"r²SCAN": "+1", "HSE06": "+1", "DD-PBE0": "+1", "HISS": "+1", "HSE06, relaxed": "+1"}, "those_methods_agree_on_it": true, "formation_energy_of_this_site's_vacancy_with_no_H,_before_any_settling_elsewhere,_by_charge_eV": {"+2": {"r²SCAN": 3.14, "HSE06": 3.4, "DD-PBE0": 4.32, "HISS": 4.43, "HSE06, relaxed": 3.47}, "0": {"r²SCAN": 2.81, "HSE06": 2.68, "DD-PBE0": 2.76, "HISS": 3.11, "HSE06, relaxed": 2.71}}, "energy_of_filling_it_from_H₂,_for_each_H,_with_electrons_at_the_conduction_edge_eV": {"from charge 0 to +1": {"r²SCAN": -0.19, "HSE06": 0.01, "DD-PBE0": 0.38, "HISS": 0.12, "HSE06, relaxed": 0.04}, "from charge +2 to +1": {"r²SCAN": -0.52, "HSE06": -0.7, "DD-PBE0": -1.18, "HISS": -1.21, "HSE06, relaxed": -0.72}}, "notes": ["At charge 0, in r²SCAN, the highest filled level lies over the conduction edge or within 0.6 eV of it, so in a larger cell the band may take its electrons.", "At charge −1, in r²SCAN, the highest filled level lies over the conduction edge or within 0.3 eV of it, so in a larger cell the band may take its electrons.", "At charge −1, a start whose charge was trapped further off, and so doesn't count as this defect's, lay 0.5 eV lower in the search."], "note_on_the_runs": "A run of rough relaxations has up to four, with the time of all and the steps of the longest.", "run_times": ["rough r²SCAN relaxations of a search, in our DFT code, 47 runs (145 atoms): 50 to 1,713 s each on 4 vCPUs (AMD EPYC, Intel Xeon).", "relaxations with a learned potential, and not DFT, 2 runs (145 atoms): 7 to 8 s each on one shared H100.", "r²SCAN relaxation and single point, in our DFT code, 5 runs (145 atoms): 161 to 379 s each on 8 vCPUs (AMD EPYC, Intel Xeon).", "single points in HSE06, DD-PBE0, HISS, with the search for lower states, in our DFT code, 4 runs (145 atoms): 35 to 111 s each on one H100.", "HSE06 relaxation and single point, in our DFT code, 3 runs (145 atoms): 20 to 59 s each on one H100.", "r²SCAN force constants by finite differences, in our DFT code, 3 runs (145 atoms): 272 to 489 s each on 8 vCPUs (Intel Xeon).", "HSE06 relaxation and single point, in our DFT code (145 atoms): 353 s on 16 vCPUs (AMD EPYC).", "the molecule O₂ in each method, in our DFT code (2 atoms): 42 s on one H200.", "the molecule H₂ in each method, in our DFT code (2 atoms): 59 s on one H200.", "single points in r²SCAN, HSE06, DD-PBE0, HISS, with the search for lower states, in our DFT code (145 atoms): 122 s on one H100.", "single points in HSE06, with the search for lower states, in our DFT code (145 atoms): 33 s on one H100."]}